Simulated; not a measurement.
{"formula": "Cs2KCrH6", "space_group": "Fm-3m", "property": "altermagnetism and spin splitting", "method": {"name": "r²SCAN", "program": "dft", "known_error": "Its classing of a given order agreed with a second analysis for all 137 antiferromagnets in our tests, so it is as sure as the calculated order and structure."}, "notes": ["In the calculated order, spins are opposed in half of the Cr–Cr pairs at 6.31 Å and in all at 8.92 Å. The real crystal's pattern can be another.", "The remaining notes are on the crystal's structure and ground state.", "r²SCAN can choose the wrong magnetic order, or give one to a crystal that really has none."], "caution": "The crystal's structure or ground state is in some doubt; see the notes after the results.", "values": {"is_altermagnet": false, "largest_spin_moment_within_a_sphere_μB": 2.21}, "structure": {"cell": {"a": 8.924}, "sites": [["Cs", "8c", 0.25, 0.25, 0.25], ["K", "4a", 0, 0, 0], ["Cr", "4b", 0.5, 0.5, 0.5], ["H", "24e", 0.3023, 0, 0]], "relaxed_in": "r²SCAN", "starting_structure": "a calculated one from the Alexandria database"}, "ground_state": {"method": "r²SCAN", "program": "dft", "energy_above_hull_meV_per_atom": 0, "magnetic_order": "antiferromagnetic"}, "notes_on_the_results": {"notes": ["It isn't an altermagnet, since a translation takes one spin's atoms to the other's, which makes the two spins' bands the same at every k-point. None of the orders that were searched is one.", "The remaining notes are on the crystal's structure and ground state.", "Without a U, the gap in r²SCAN of a compound with moments on an open d shell can be several times too narrow."]}}